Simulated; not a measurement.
{"reaction": "BiH2(OiPr) → BiH2(OH) + propene", "what": "Loss of an alkene from OiPr in dihydrido(isopropoxo)bismuth, in the gas", "ligands": {"OiPr": "isopropoxo", "OH": "hydroxo"}, "about": "Each species is calculated as one uncharged molecule in vacuum, in its lowest form found, whatever its form in a real solid, liquid or vapour. Molecules are chosen to fill series, and some have never been made.", "series": ["Loss of an alkene from OiPr in MH2(OiPr), in the gas", "Loss of an alkene from X in BiH2X, in the gas"], "method": {"program": "The DFT code, in Gaussian basis sets, with all electrons and scalar relativity (X2C).", "structures": "Shapes, conformers and spins were searched with the learned potential OrbMol-v2. The lowest few of each spin were then relaxed in PBE0-D3(BJ), which also gave the harmonic vibrations. That used x2c-TZVPPall on C and H, and the energies' basis on other atoms.", "energies": "Single points on those structures, each with a search for lower electronic states, in x2c-TZVPPall (quadruple zeta from K on) with added diffuse functions, and with no counterpoise correction. Open shells are unrestricted, and so is a singlet where that lowers it. Each species has the spin that is lowest in ωB97M-V, which is the main method. ωB97M(2) is a double hybrid.", "CCSD(T)": "On restricted Hartree–Fock orbitals, in x2c-TZVPPall, plus MP2's change on going to x2c-QZVPPall with added diffuse functions. Hf to Hg instead have cc-pwCVTZ-PP and cc-pwCVQZ-PP, with core potentials. The valence is correlated, with any shells just under it, and the rest is frozen. It isn't extrapolated to a complete basis.", "thermal_terms": "An ideal gas at 1 bar, of rigid rotors with PBE0-D3(BJ)'s unscaled harmonic vibrations. The entropy of modes under about 100 cm⁻¹ is damped by Grimme's formula. Only one conformer counts, so entropies and free energies of floppy molecules are rough. All the methods share these terms, and the spin–orbit shift.", "charges_and_bond_orders": "Intrinsic charges and spin populations come from the DFT code's own form of intrinsic atomic orbitals, and bond orders are Wiberg–Mayer indices in similar orbitals.", "spin_orbit_coupling": "Its shift is that of self-consistent two-component PBE0, in a triple-zeta basis with spin–orbit core potentials on heavy atoms. A light degenerate radical has its first-order lowering instead, and a free F, Cl or Br atom has its hydride's shift plus that lowering (an atom's from the DFT code's built-in PBE atom)."}, "check_against_measurements": "This kind of step is unchecked, as the check had no such case. On 16 measured enthalpies of reductive elimination (of H2, CH4, SiH4 or a halogen, mostly from groups 13 and 14), ωB97M-V is off by a mean of 11 kJ/mol (3.7%), and passes the marks that were set beforehand.", "check_of_the_search": "Of 139 random reactions that were searched again, with 2.5 times the effort and other random starts, 0 of 263 species and 2 of 32 saddles came out over 4 kJ/mol lower. The largest fall in a barrier was 41 kJ/mol (13%). The reaction enthalpies moved by a mean of 0.1 kJ/mol (0.04%). That leaves out 1 whose repeat hadn't ended.", "products_less_reactants": {"enthalpy_at_298_K_kJ_per_mol": {"ωB97M-V": 63.8, "PBE0-D3(BJ)": 72.7, "r²SCAN-D4": 67.9, "ωB97M(2)": 67.8, "CCSD(T)": 63.8}, "agreement": "The 5 values agree on its sign. They span 9 kJ/mol, or 14% of ωB97M-V's.", "its_parts_kJ_per_mol": {"ωB97M-V electronic energy": 73.6, "spin–orbit shift": 0.4, "PBE0-D3(BJ) zero-point energy": -13.3, "heating to 298 K": 3.1}, "PBE0-D3(BJ)_entropy_at_298_K_J_per_mol_K": 170, "ωB97M-V_Gibbs_energy_at_1_bar_kJ_per_mol": {"298 K": 13, "500 K": -22, "700 K": -58}, "D3(BJ)_dispersion's_part_of_PBE0's_value_kJ_per_mol": 11.0}, "barrier": {"path": "One step, in the reactant's spin, in which a hydrogen moves from the alkyl group's second carbon to the ligand's donor atom, whose bond to that group breaks. No other mechanism was searched, and one may be faster.", "search": "It's the lowest found in 24 tries with the learned potential OrbMol-v2, refined in PBE0-D3(BJ). Only the potential's own saddle, which lies close by, was followed downhill to both sides.", "check_against_measurements": "This kind of step is unchecked, as the check had no such case. A check on 9 measured activation energies (of β-hydride elimination from alkyls of B, Al and Ga, and of the decay of SiH4, Si2H6 and GeH4) missed its marks, as only 5 gave a saddle in PBE0. With ωB97M-V added for such saddles, 9 of the same cases give one, and ωB97M-V is off by a mean of 10 kJ/mol (6.3%), and most on Si2H6, whose saddle lies under its products. Its changes between like molecules are 83% off, and too few are clear for a verdict.", "from_the_separate_reactants_to_the_saddle_without_tunnelling": {"enthalpy_at_298_K_kJ_per_mol": {"ωB97M-V": 249.6, "PBE0-D3(BJ)": 232.7, "r²SCAN-D4": 220.1, "ωB97M(2)": 249.8, "CCSD(T)": 246.7}, "agreement": "The 5 values agree on its sign. They span 30 kJ/mol, or 12% of ωB97M-V's.", "its_parts_kJ_per_mol": {"ωB97M-V electronic energy": 271.9, "spin–orbit shift": -2.5, "PBE0-D3(BJ) zero-point energy": -21.0, "heating to 298 K": 1.2}, "PBE0-D3(BJ)_entropy_at_298_K_J_per_mol_K": 8, "ωB97M-V_Gibbs_energy_at_1_bar_kJ_per_mol": {"298 K": 247, "500 K": 246, "700 K": 244}, "D3(BJ)_dispersion's_part_of_PBE0's_value_kJ_per_mol": 0.1}, "saddle_in_PBE0-D3(BJ)": {"imaginary_wavenumber_cm⁻¹": 1270, "breaking": [{"bond": "C–H", "length_Å": 1.589, "order": 0.3}, {"bond": "O–C", "length_Å": 1.659, "order": 0.63}], "forming": [{"bond": "O–H", "length_Å": 1.11, "order": 0.53}], "moving_hydrogen's_intrinsic_charge_e": 0.34, "centre's_intrinsic_charge_e": 0.6, "atoms_Å": "Bi 0.000 0.000 0.000; H -0.272 -1.611 -0.738; H -1.604 0.529 -0.597; C -1.618 -1.623 3.781; C -2.069 -1.591 2.419; C -3.328 -0.857 2.068; O -0.811 -0.646 1.892; H -0.581 -0.728 2.975; H -1.109 -2.510 4.137; H -2.182 -1.062 4.518; H -1.910 -2.492 1.827; H -3.400 0.068 2.642; H -3.384 -0.616 1.006; H -4.188 -1.482 2.319"}}, "rates": {"method": "Transition-state theory for this one path, with no tunnelling or recrossing. It's capped where the step or its reverse would outrun the collisions of hard spheres 5 Å across. It's the forward rate alone, in the high-pressure limit, so a small molecule at a reactor's pressure can be far slower, and a surface far faster. The rates aren't checked against measurements, and an error of 10 kJ/mol changes one 8-fold at 300 °C. The methods share their entropies, whose error can be tenfold too, and isn't in the spread.", "200 °C": {"log10_of_the_rate_per_s": {"ωB97M-V": -14.2, "PBE0-D3(BJ)": -12.3, "r²SCAN-D4": -10.9, "ωB97M(2)": -14.2, "CCSD(T)": -13.8}, "spread_across_methods_in_powers_of_ten": 3.3, "in_ωB97M-V": {"set_by": "the saddle", "ΔH_kJ_per_mol": 251, "log10_of_the_prefactor_of_exp(−ΔH/RT)_per_s": 13.5}}, "300 °C": {"log10_of_the_rate_per_s": {"ωB97M-V": -9.3, "PBE0-D3(BJ)": -7.7, "r²SCAN-D4": -6.6, "ωB97M(2)": -9.3, "CCSD(T)": -9.0}, "spread_across_methods_in_powers_of_ten": 2.7, "in_ωB97M-V": {"set_by": "the saddle", "ΔH_kJ_per_mol": 251, "log10_of_the_prefactor_of_exp(−ΔH/RT)_per_s": 13.6}}, "400 °C": {"log10_of_the_rate_per_s": {"ωB97M-V": -5.8, "PBE0-D3(BJ)": -4.5, "r²SCAN-D4": -3.5, "ωB97M(2)": -5.8, "CCSD(T)": -5.6}, "spread_across_methods_in_powers_of_ten": 2.3, "in_ωB97M-V": {"set_by": "the saddle", "ΔH_kJ_per_mol": 251, "log10_of_the_prefactor_of_exp(−ΔH/RT)_per_s": 13.7}}}, "species": [{"species": "BiH2(OiPr)", "name": "dihydrido(isopropoxo)bismuth", "formula": "C3H9BiO", "spin": "singlet", "starts_relaxed": {"by the learned potential": 32, "by DFT, until clearly higher": 3}, "in_PBE0-D3(BJ)": {"bonds_to_the_centre": [{"ligand": "H", "count": 2, "distances_Å": {"Bi–H": 1.802}, "bond_order": 0.94, "relaxed_force_constant_N_per_m": 186, "ligand's_intrinsic_charge_e": -0.14}, {"ligand": "OiPr", "count": 1, "distances_Å": {"Bi–O": 2.062}, "bond_order": 0.77, "relaxed_force_constant_N_per_m": 270, "ligand's_intrinsic_charge_e": -0.46}], "angles_degrees": {"H–Bi–H": [89], "H–Bi–O": [94, 97]}, "centre's_charge_e": {"intrinsic": 0.73, "Bader": 1.2}, "dipole_moment_D": 1.41, "highest_filled_level_eV": -7.36, "orbital_gap_eV": 6.2, "zero_point_energy_kJ_per_mol": 289.0, "entropy_at_298_K_J_per_mol_K": 380, "strongest_harmonic_infrared_bands_[cm⁻¹,km/mol]": [[579, 54], [989, 80], [1154, 131], [1783, 492], [3126, 67]], "atoms_Å": "Bi 0.000 0.000 0.000; H 0.794 -1.413 0.788; H -1.086 -1.148 -0.865; C -1.304 -1.291 3.248; C -2.093 -0.668 2.112; C -3.404 -0.078 2.594; O -1.359 0.380 1.503; H -1.090 -0.537 4.009; H -0.356 -1.698 2.890; H -1.865 -2.105 3.713; H -2.316 -1.447 1.367; H -3.211 0.710 3.325; H -3.955 0.357 1.759; H -4.025 -0.843 3.063"}}, {"species": "BiH2(OH)", "name": "dihydrido(hydroxo)bismuth", "formula": "H3BiO", "spin": "singlet", "starts_relaxed": {"by the learned potential": 24, "by DFT, until clearly higher": 4}, "in_PBE0-D3(BJ)": {"bonds_to_the_centre": [{"ligand": "H", "count": 2, "distances_Å": {"Bi–H": 1.801}, "bond_order": 0.95, "relaxed_force_constant_N_per_m": 188, "ligand's_intrinsic_charge_e": -0.13}, {"ligand": "OH", "count": 1, "distances_Å": {"Bi–O": 2.073}, "bond_order": 0.78, "relaxed_force_constant_N_per_m": 271, "ligand's_intrinsic_charge_e": -0.48}], "angles_degrees": {"H–Bi–H": [89], "H–Bi–O": [96]}, "centre's_charge_e": {"intrinsic": 0.74, "Bader": 1.21}, "dipole_moment_D": 1.77, "highest_filled_level_eV": -7.94, "orbital_gap_eV": 6.62, "zero_point_energy_kJ_per_mol": 66.4, "entropy_at_298_K_J_per_mol_K": 285, "strongest_harmonic_infrared_bands_[cm⁻¹,km/mol]": [[226, 98], [549, 110], [592, 33], [1789, 565], [3902, 65]], "atoms_Å": "Bi 0.000 0.000 0.000; H -0.002 1.415 1.114; H -1.517 -0.576 0.779; O 1.277 -1.163 1.145; H 1.030 -1.137 2.072"}}, {"species": "propene", "name": "propene", "formula": "C3H6", "smiles": "C=CC", "spin": "singlet"}], "run_times": ["search over shapes, conformers and spins, with the learned potential OrbMol-v2, 3 runs (5 to 14 atoms): 18 to 98 s each on 4 vCPUs (AMD EPYC).", "PBE0-D3(BJ) relaxations and vibrations, in the DFT code (14 atoms): 211 s on 8 vCPUs (AMD EPYC).", "single points in four functionals, with PBE0's charges and bond orders, in the DFT code, 2 runs (14 atoms): 102 to 110 s each on 8 vCPUs (AMD EPYC).", "PBE0-D3(BJ) relaxations and vibrations, in the DFT code, 2 runs (5 to 9 atoms): 12 to 105 s each on 4 vCPUs (AMD EPYC).", "single points in four functionals, with PBE0's charges and bond orders, in the DFT code, 2 runs (5 to 9 atoms): 27 to 47 s each on 4 vCPUs (AMD EPYC).", "PBE0 single points without and with spin–orbit coupling, in the DFT code, 4 runs (5 to 14 atoms): 3 to 13 s each on 4 vCPUs (AMD EPYC).", "CCSD(T) in a triple-zeta basis, and MP2 in a quadruple-zeta one, in the DFT code, 2 runs (14 atoms): 90 to 106 s each on 16 vCPUs (AMD EPYC).", "CCSD(T) in a triple-zeta basis, and MP2 in a quadruple-zeta one, in the DFT code, 2 runs (5 to 9 atoms): 7 to 17 s each on 8 vCPUs (AMD EPYC).", "search for the saddle point, with the learned potential OrbMol-v2 (14 atoms): 189 s on 4 vCPUs (AMD EPYC).", "PBE0-D3(BJ) saddle search and vibrations, in the DFT code (14 atoms): 151 s on 8 vCPUs (AMD EPYC)."]}